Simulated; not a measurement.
{"material": "amorphous In₃₄Sn₂₉Zn₂₉Zr₈ oxide", "nominal_atomic_percent": {"In": 13.39, "O": 60.63, "Sn": 11.42, "Zn": 11.42, "Zr": 3.15}, "how_its_cells_were_made": "The learned potential PET-MAD-S 1.6 cooled 6 melts of about 104 atoms (starting temperature 3100 to 3900 K) at 69 to 86 K/ps, with its pressure corrected to DFT's, to 45% of their starting temperature, and then to 300 K in a few ps. VASP, in r²SCAN+rVV10 without spin, then relaxed each glass's atoms and volume at 0 K. Springs kept the hot anions from pairing. So fast a quench leaves more disorder than a real glass has, and the composition may really crystallise or unmix.", "cell": "Number 3 of 6. One cell's values scatter about the glass's.", "atoms_in_the_cell": {"In": 14, "O": 62, "Sn": 11, "Zn": 11, "Zr": 4}, "structure": {"method": "A learned potential's quench, last relaxed in r²SCAN+rVV10 by our DFT code.", "cubic_cell_side_angstrom": 10.831, "positions_angstrom": {"In": [[7.88, 4.73, 3.23], [4.03, 3.72, 8.67], [10.68, 3.01, 3.56], [0.38, 8.52, 9.94], [7.36, 2.47, 8.75], [2.88, 6.35, 6.66], [2.59, 5.45, 3.56], [6.34, 9.85, 7.21], [0.39, 7.68, 4.88], [7.95, 1.06, 1.71], [1.6, 0.95, 9.64], [5.43, 10.42, 4.18], [4.35, 5.5, 0.77], [3.81, 8.65, 9.21]], "O": [[4.96, 5.61, 7.58], [0.54, 2.88, 9.31], [5.79, 0.63, 6.0], [6.57, 10.2, 0.11], [3.88, 9.54, 0.37], [7.27, 3.64, 6.92], [9.06, 3.1, 1.84], [3.17, 1.45, 0.16], [2.74, 6.98, 8.65], [8.24, 9.35, 6.35], [5.72, 8.23, 8.26], [1.28, 2.48, 5.21], [4.23, 1.35, 3.6], [1.43, 1.93, 2.56], [4.15, 9.22, 3.12], [10.27, 3.94, 7.14], [4.46, 3.16, 6.5], [2.15, 4.59, 7.81], [8.44, 4.02, 9.73], [1.67, 6.95, 0.32], [8.45, 1.52, 10.49], [3.63, 3.95, 2.32], [1.83, 9.74, 8.81], [10.7, 4.93, 10.82], [0.2, 1.33, 0.38], [5.95, 1.7, 1.3], [8.92, 1.23, 5.86], [1.68, 10.22, 3.16], [1.21, 9.66, 0.67], [9.94, 0.89, 3.32], [10.78, 6.75, 8.79], [5.92, 8.61, 5.18], [2.93, 0.17, 5.82], [9.93, 7.65, 0.57], [2.08, 8.26, 6.16], [3.71, 6.78, 2.31], [1.09, 7.5, 2.9], [7.22, 5.79, 5.02], [9.61, 6.92, 5.96], [7.96, 6.31, 7.93], [9.13, 6.22, 2.49], [5.57, 4.7, 9.96], [6.6, 7.94, 2.34], [9.59, 9.39, 8.88], [7.56, 6.57, 10.62], [6.39, 3.27, 4.26], [10.82, 9.75, 5.5], [9.08, 8.64, 3.78], [0.95, 4.6, 2.51], [4.55, 10.57, 8.57], [2.72, 1.99, 8.12], [2.84, 4.38, 10.51], [9.27, 4.05, 4.59], [7.59, 0.44, 8.28], [0.41, 0.8, 7.59], [4.89, 7.2, 10.5], [1.45, 5.81, 5.22], [5.38, 2.15, 9.21], [9.12, 10.08, 1.3], [6.22, 4.58, 1.91], [7.33, 0.27, 3.59], [4.26, 5.87, 4.89]], "Sn": [[2.34, 1.07, 4.14], [1.48, 10.04, 6.81], [5.23, 2.86, 2.7], [9.02, 10.47, 4.69], [1.05, 2.84, 7.27], [0.22, 0.06, 1.88], [1.49, 5.59, 9.53], [8.51, 8.13, 1.88], [6.21, 6.47, 9.03], [0.15, 6.21, 1.59], [9.91, 2.97, 10.71]], "Zn": [[7.21, 4.65, 0.27], [5.66, 8.61, 0.81], [9.36, 0.2, 7.51], [9.16, 7.96, 7.58], [2.34, 2.97, 1.12], [9.18, 6.03, 9.69], [7.19, 1.98, 5.59], [7.72, 7.73, 5.1], [4.22, 1.23, 7.04], [5.05, 7.49, 3.8], [8.28, 10.36, 10.0]], "Zr": [[4.94, 0.6, 10.46], [8.9, 5.02, 6.39], [2.67, 8.69, 1.91], [5.6, 4.63, 5.91]]}}, "density": {"method": "The volume that VASP's r²SCAN+rVV10 gave after the learned potential's quench.", "known_error": "It was 4% from the measured density (root mean square) in 45 oxide glasses and dense films.", "g_per_cm3": 6.52}, "thermal_conductivity": {"method": "Calculated by the harmonic theory of Allen and Feldman, in r²SCAN+rVV10 without spin, by our plane-wave PAW DFT code. That relaxed the cell's atoms again at its volume, to 0.003 eV/Å, and found its force constants by perturbation theory, at 500 eV and Γ. They were interpolated to 4×4×4 wavevectors, with the long-ranged forces of the Born charges. A mode's diffusivity sums its couplings to the others by the heat flux, and we gave that sum's delta function a Gaussian's standard deviation of 0.98 meV, which is four spacings of the lower half of the modes. The modes have Bose–Einstein statistics, and the structure is frozen at every temperature. Anharmonicity, the long free paths of sound waves, any electrons' heat and a film's interfaces are left out.", "known_error": "It usually reads low, and it failed its check on films. For about 55 bulk oxide glasses at room temperature, it gave a median 0.8 of the measured value, and 0.65 to 1.1 for eight in ten. About a quarter of those were measured as diffusivities, which we multiplied by our own heat capacities. For 19 oxide and nitride films the median was 0.8 too, but that range was 0.5 to 1.6, and it predicted the changes between one laboratory's films no better than assuming none. In–Zn and In–Ga–Zn oxides read 0.45 to 0.75, and no oxide of Hf or Zr could be checked. Other temperatures are nearly unchecked, and the cold values can be much lower still, as Si₃N₄'s was at 100 K.", "at_300_k_w_per_m_k": 0.901, "along_x_y_and_z_at_300_k_w_per_m_k": [0.925, 0.896, 0.882], "by_temperature_w_per_m_k": {"100 K": 0.484, "150 K": 0.651, "200 K": 0.767, "250 K": 0.846, "300 K": 0.901, "400 K": 0.967, "500 K": 1.0, "600 K": 1.02}}, "dielectric_response": {"method": "Perturbation theory in r²SCAN+rVV10 by our DFT code, on a shifted 2×2×2 mesh, with the ions' part from the harmonic modes at Γ. One soft mode can dominate that part in a cell.", "known_error": "These weren't themselves checked against measurements. In 356 oxide cells both constants were a median 2% above those of a method in VASP, whose static constant erred by about 25% against measured oxides. That one was 1.6 to 1.8 times too high for five of nine films with much La or Zr, and only 0.4 to 0.6 of the four highest measured constants, those of Nb₂O₅, SrTa₂O₆, LaLuO₃ and a bismuth borate.", "electronic_dielectric_constant": 4.4, "static_dielectric_constant": 17.0, "mean_born_charges_e": {"In": 3.35, "O": -2.2, "Sn": 4.05, "Zn": 2.22, "Zr": 5.13}}, "run_times": ["r²SCAN+rVV10 relaxation, perturbation theory with a field and Allen–Feldman sums in our DFT code (102 atoms): 613 s on 16 vCPUs (AMD EPYC)."]}